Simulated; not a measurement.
{"formula": "MoCr4Ir", "space_group": "F-43m", "property": "magnetic ground state among collinear orders", "method": {"name": "r²SCAN", "program": "dft", "known_error": "On metals of V to Ni other than oxides and halides in our tests, it told rightly whether a magnet has a net moment or is an antiferromagnet in 82 of 96, made strong magnets' net moments 14% too large on average, and gave moments to 13 of 22 that have no magnetic order. Its competing phases and elements may have used any of our builds. Put on one zero, their energies agreed within 0.13 meV per atom in nine of ten, but about one magnetic run in fifty ended in another state."}, "notes": ["The moments are spins alone, and a site's is that within a sphere whose radius is about 0.4 of its atom's shortest bond.", "The values with spin–orbit coupling rest on a further run, with no atom moved and the spins started along c. All the others leave it out.", "r²SCAN puts the magnetic metals Cr, Fe and Co too low in energy beside many of their compounds, so one that has been made can seem unstable, most of all where that element is among its competing phases.", "Plain r²SCAN's moments in the antiferromagnetic metals that we tested were about right where the measured ones are large, but 1 to 2 μB too high where those are about 2 μB or less. Plain r²SCAN also gives moments, small or large, to many metals that have no magnetic order."], "caution": "Some of these results are doubtful; see the notes after them.", "values": {"magnetic_order": "antiferromagnetic", "kind_of_order_is_decided_in_this_method": false, "net_moment_μB_per_formula_unit": 0.0, "site_moments_μB": {"Cr": [0.42, -0.42]}, "with_spin_orbit": {"sizes_of_spin_moments_μB": {"Cr": 0.38}}, "without_it_on_the_same_k_points": {"sizes_of_spin_moments_μB": {"Cr": 0.42}}, "list_of_orders": [{"order": "the ground state's order (spins opposed in 2/3 of the Cr–Cr pairs at 2.34 Å)", "energy_meV_per_magnetic_atom": -1.1}, {"order": "parallel spins on Cr (0.4 μB on only 1/4 of the Cr)", "energy_meV_per_magnetic_atom": -0.6}, {"order": "no moments", "energy_meV_per_magnetic_atom": 0}]}, "structure": {"cell": {"a": 6.696}, "sites": [["Mo", "4a", 0, 0, 0], ["Cr", "16e", 0.6265, 0.6265, 0.6265], ["Ir", "4c", 0.25, 0.25, 0.25]], "relaxed_in": "r²SCAN", "starting_structure": "a calculated one from the Alexandria database"}, "ground_state": {"method": "r²SCAN", "program": "dft", "energy_above_hull_meV_per_atom": 268}, "notes_on_the_results": {"notes": ["By their coarse meshes of k-points, the list's energies can be several meV off.", "The magnetic order is undecided, since the lowest states are too close to rank with confidence. The values are for one of them. Spins are opposed in 2/3 of the Cr–Cr pairs at 2.34 Å and in 2/3 at 2.40 Å. The spins form alternating (100) layers, 1.7 Å apart. DFT often gives a metal weak moments that the real one lacks, so this one's may not be real.", "This is the lowest state found from 15 collinear starts. The list's distances and energies, per Cr, are from rougher runs with fewer k-points, on the structure relaxed from parallel spins. With the two compared states relaxed and with the full k-points, this state lies 1.9 meV per Cr below the state without moments.", "In its magnetic order, a distortion strains the crystal by up to 0.5%, which is averaged out in the structure that is given."]}}